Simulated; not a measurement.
{"formula": "Ca6Sb2AsP", "space_group": "P2_1/c", "property": "point defect", "of": {"defect": "C on P's site"}, "method": {"name": "r²SCAN+rVV10 supercell at one k-point, searched from several starting structures in PBEsol, corrected for its size, and set against HSE06's band edges", "program": "VASP 6.6.1, with our DFT code for the band edges and the permittivity, and pydefect 0.10.1 for the correction", "known_error": "Twenty-four acceptors' levels were 0.26 eV from measured ones on average, and mostly too deep, and localised holes were up to 0.8 eV too deep; formation energies were 0.5 eV off for Schottky and Frenkel pairs, nearly all in halides, and a like calculation of neutral oxygen vacancies was 0.8 eV off."}, "notes": ["Charges from +1 to −1 were calculated, in a supercell of 60 atoms whose images lie 10.8 Å apart. There, at one mean-value k-point, away from Γ, VASP relaxed ten defect structures with PBEsol, and then, with r²SCAN+rVV10, the best at each charge that the defect held. A relaxation stops, often at its first step in the second functional, once it is predicted to gain under 4 meV more in the first or 8 meV in the second, and that gain is counted. One that runs out of steps may have up to 50 meV left. The size correction (after Kumagai and Oba) uses a static permittivity of 16 to 28 by axis.", "The remaining notes are on the crystal's structure and ground state.", "The gap in r²SCAN+rVV10 is typically 20 to 30% too narrow, by our tests."], "caution": "Some of these results are doubtful; see the notes after them.", "structure": {"cell": {"a": 7.446, "b": 7.862, "c": 12.933, "beta": 125.13}, "sites": [["Ca", "4e", 0.1357, 0.1926, 0.4413], ["Ca", "4e", 0.251, 0.6976, 0.4402], ["Ca", "4e", 0.3712, 0.0525, 0.2526], ["Sb", "4e", 0.2296, 0.0696, 0.7498], ["As", "2a", 0, 0, 0], ["P", "2d", 0.5, 0, 0.5]], "relaxed_in": "r²SCAN+rVV10", "starting_structure": "a calculated one from the Alexandria database"}, "values": {"host_band_gap_eV": 1.69, "stable_charges": [1, 0, -1], "transition_levels": [{"charges": "+1/0", "above_valence_band_eV": null, "below_conduction_band_eV": null}, {"charges": "0/-1", "above_valence_band_eV": 0.77, "below_conduction_band_eV": 0.92, "kind": "hole localised at the defect"}], "formation_energy_with_fermi_level_at_valence_band_top_eV": {"+1": 2.44, "0": 2.64, "-1": 3.41}, "formation_energy_with_fermi_level_in_mid_gap_eV": 2.56, "growth_for_these_energies": {"favours_the_defect": "most", "chemical_potentials_from_elements_at_0_K_eV": {"C": -0.04, "P": -1.66}, "in_equilibrium_with": ["the phases into which the crystal would decompose, in its place", "solid Ca₃As₂ from our own calculations", "solid Ca₁₆Sb₁₁ from Alexandria", "solid Ca₅Sb₂As (structure by analogy)", "solid Ca₃SbP from Alexandria", "solid Ca₂C₆P from our own calculations"]}, "unpaired_electrons": {"+1": 2, "0": 1, "-1": 0}}, "ground_state": {"method": "r²SCAN+rVV10", "program": "our DFT code", "energy_above_hull_meV_per_atom": 13, "magnetic_order": "none"}, "notes_on_the_results": {"notes": ["Aligned by the mean electrostatic potential, HSE06's valence-band top lies 0.17 eV below r²SCAN+rVV10's, and its conduction-band bottom 0.10 eV above r²SCAN+rVV10's, whose gap is 1.43 eV with the supercell's settings. These values leave out spin–orbit coupling, which narrows the ground state's gap by 0.07 eV. Unless it is said below, a deep level stays put while those edges move, so its depth changes by that edge's shift.", "The level (+1/0) isn't settled, since if the localised hole comes out too deep, it comes out too near the valence band. The crossing (+1/−1) doesn't depend on that, and lies 0.48 eV above the valence-band top. At the level (0/−1) the hole is localised on a single C (one with 6 Ca neighbours). Its energy is taken from the orbital that it empties, in the distorted cell with that orbital filled, since r²SCAN would spread it out, and moves with the valence-band top from r²SCAN to HSE06. In our tests holes that spread this far over their neighbours came out 0.2 to 0.3 eV too deep in a cell of the usual size.", "At a charge of −1, it has 6 Ca at 2.53 to 2.61 Å, where P had 6 Ca at 2.79 to 2.84 Å. At a charge of +1, with two unpaired electrons and 70% of the atoms' spin on one C, it has 6 Ca at 2.66 to 2.76 Å, where P had 6 Ca at 2.79 to 2.84 Å. At a charge of 0 the defect has the localised hole. 51% of its orbital is on one C, with 14% in all on two Ca nearby. The C's 6 bonds to Ca, of 2.53 to 2.61 Å, lengthen by between 0.02 and 0.08 Å.", "These energies put the crystal 13 meV per atom above its competing phases of other formulas, which is within the functional's error, so it is taken as level with them, which narrows the chemical potentials' range or fixes them.", "The following capture's numbers are only for information, and aren't settled, since the carrier is loosely trapped, and in GaN such a one's emission came out 0.8 eV too low. At a charge of 0 the defect can capture an electron from the conduction-band bottom, which frees 0.92 eV. The atoms then move, by 2.7 amu^½ Å in mass-weighted distance, and give 0.28 eV to phonons, so the emission peaks at 0.64 eV. Of that relaxation, 0.12 eV is the correction for the cell's size, mostly for the ions' polarisation beyond it. The motion and its forces are only those within the cell. By the forces that set off that motion, the phonons' mean energy is 25 meV, and so the Huang–Rhys factor is 11. That makes the band 0.20 eV wide at half its height in the cold, and 0.30 eV at 300 K. The two states' parabolas cross 0.36 eV up, which is the classical barrier to capture without light. Any error in HSE06's gap passes into these energies.", "At a charge of +1 at least one starting structure didn't settle, or rearranged the whole cell, and is left out.", "These numbers aren't settled, and are only for information. Counted from the valence-band top, the runs put the level (+1/0) at 0.19 eV.", "The charge 0 is stable by only 0.29 eV, which is within this method's error, so it may not be stable at all. Each charge's spin was chosen at a k-point that splits degenerate levels, and in PBEsol unless another came close there, so a higher one may be the true one. Only the nearest neighbours are listed, so longer bonds may be left out."]}, "run_times": {"this_property": ["Our DFT code, r²SCAN single point (20 atoms, 18 k-points): 20 s on 4 vCPUs (AMD EPYC).", "Our DFT code, r²SCAN single point (20 atoms, 72 k-points): 15 s on 16 vCPUs (AMD EPYC).", "Our DFT code, r²SCAN single point with band energies (20 atoms, 18 k-points, bands at 53 k-points): 15 s on 16 vCPUs (AMD EPYC).", "Our DFT code, r²SCAN single point with band energies (20 atoms, 18 k-points, bands at 5 k-points): 20 s on 4 vCPUs (AMD EPYC).", "Our DFT code, HSE06 single point (20 atoms, 24 k-points): 3.8 min on 32 vCPUs (AMD EPYC).", "Our DFT code, r²SCAN single point with band energies (20 atoms, 36 k-points, bands at 4 k-points): 11 s on 16 vCPUs (AMD EPYC).", "Our DFT code, r²SCAN DFPT Γ-point phonons, permittivity and Born charges with their ground state (20 atoms, 36 k-points, further k-points of its own for the field's response): 3.1 min on 16 vCPUs (Intel Xeon).", "pydefect, finite-size charge corrections, 15 runs: 2 to 5 s each on 4 vCPUs (AMD EPYC), summing to 50 s.", "Its runs, timed or not, include those on the perfect crystal, and any on an element, but not those behind its hull of competing phases."]}}